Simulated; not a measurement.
{"formula": "SrSe2F10", "space_group": "C2/c", "property": "refractive index and optical absorption", "method": {"name": "r²SCAN+rVV10 by independent particles, moved to HSE06's gap, without excitons, local fields, phonons or spin–orbit coupling", "program": "dft", "known_error": "In our tests on 54 crystals with direct gaps over 1.2 eV, it missed the refractive index measured below the gap by 3% on average, while Abbe numbers were about a quarter too high, and absorption near the edge was often only half the measured."}, "notes": ["Local fields would lower the index and the absorption most for light polarised perpendicular to its layers. In our tests on four layered semiconductors, that index less the one within the layers was 0.2 to 0.6 too high, so a large birefringence may be half the real one, and a small one many times too small or of the wrong sign.", "The onsets rest on HSE06's gap, which is too narrow in such halides, and leave out excitons, which lower a real edge and so take back part of that error. In our tests on five, that gap lay from 1.5 eV under the measured edge of absorption to 0.3 above it.", "Coordinates of k are in the reciprocal axes of the conventional cell.", "The remaining notes are on the crystal's structure and ground state.", "The gap of a halide in r²SCAN+rVV10 is typically 25 to 35% too narrow, by our tests."], "values": {"refractive_index_at_long_wavelengths": 1.63, "electronic_permittivity": 2.66, "refractive_index_at_589_nm": 1.65, "refractive_index_at_589_nm_by_polarisation": {"at 7° from a": 1.59, "along b": 1.65, "nearly perpendicular to the ab plane": 1.71}, "birefringence_at_long_wavelengths": 0.111, "birefringence_at_589_nm": 0.118, "abbe_number": 51, "onset_of_direct_absorption_at_1_per_μm_eV": 6.54, "onset_above_band_gap_eV": 0.13, "onset_of_direct_absorption_at_10_per_μm_eV": 6.66, "direct_absorption_at_589_nm_per_μm": 0, "efficiency_of_an_ideal_solar_cell_0.5_μm_thick_by_direct_absorption_percent": 0.0}, "structure": {"cell": {"a": 16.661, "b": 4.523, "c": 9.712, "beta": 112.51}, "sites": [["Sr", "4e", 0, 0.0637, 0.25], ["Se", "8f", 0.1533, 0.4407, 0.5654], ["F", "8f", 0.0574, 0.2486, 0.5477], ["F", "8f", 0.0719, 0.4187, 0.8693], ["F", "8f", 0.1092, 0.2809, 0.1559], ["F", "8f", 0.1661, 0.108, 0.462], ["F", "8f", 0.1996, 0.2537, 0.7385]], "relaxed_in": "r²SCAN+rVV10", "starting_structure": "a guess, made by putting other elements into a known structure and scaling its cell"}, "ground_state": {"method": "r²SCAN+rVV10", "program": "dft", "energy_above_hull_meV_per_atom": 0, "magnetic_order": "none"}, "notes_on_the_results": {"notes": ["Every transition is moved up by 1.17 eV, which makes the least direct gap 6.54 eV, as in HSE06. The band gap in HSE06 is 6.42 eV, and without phonons nothing is absorbed between the two.", "The transition across r²SCAN+rVV10's least direct gap, at a point near k = (0.92, 0.3, −0.21), is weak: its Kane energy 2|p|²/m is 0.17 eV, as a mean over polarisations. The first transition at that point whose mean Kane energy is 1 eV or more lies 1.56 eV higher.", "Some polarisation reaches 1 per μm at 6.54 eV, and at 6.64 eV all of them do, a spread of 0.10 eV. The first polarisation lies along b and the last at 30° from c, 90° apart.", "Up to 14 eV, the mean ε₂, smoothed by 0.1 eV, has peaks of 1.8 at 7.1 eV, 4.9 at 8.3 eV, 2.7 at 11.3 eV and 2.8 at 12.6 eV."]}, "run_times": {"this_property": ["HSE06 single point with band energies (26 atoms, 16 k-points, bands at 5 k-points): 25 s on 16 vCPUs (AMD EPYC).", "r²SCAN+rVV10 single point with independent-particle optics (26 atoms, 60 k-points, 197 bands, k·p interpolation between the k-points): 29 s on 16 vCPUs (AMD EPYC).", "r²SCAN+rVV10 single point with independent-particle optics (26 atoms, 60 k-points, 1 k-point for the optics, 58 empty bands): 28 s on 16 vCPUs (AMD EPYC).", "Together these used 22 vCPU-minutes."]}}